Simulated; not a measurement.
{"formula": "FeHfSbO6", "space_group": "P4_2nm", "property": "band gap and magnetic moments under pressure", "method": {"name": "r²SCAN+U (U = 2.5 eV on Fe), from cells of slightly less and more volume with the shape and atoms relaxed, at 0 K", "program": "dft", "known_error": "In our tests of r²SCAN on nine mostly stiff crystals without moments, the gap's dE/d ln V was on average 1.0 eV from the measured one and its dE/dP 7 meV per GPa, though a soft crystal's error per GPa can be many times that, and those tests say nothing of a magnet's slopes."}, "notes": ["The slopes leave out spin–orbit coupling, which can change them.", "The remaining notes are on the crystal's structure and ground state.", "In our tests on oxides, the gap in r²SCAN with a U missed measured ones by 0.5 eV on average, and was about as often too wide as too narrow.", "r²SCAN+U can choose the wrong magnetic order, or give one to a crystal that really has none."], "structure": {"cell": {"a": 4.722, "c": 9.38}, "sites": [["Fe", "2a", 0, 0, 0], ["Hf", "2a", 0, 0, 0.3309], ["Sb", "2a", 0, 0, 0.6662], ["O", "4c", 0.1892, 0.1892, 0.8293], ["O", "4c", 0.1957, 0.1957, 0.5063], ["O", "4c", 0.2018, 0.2018, 0.1645]], "relaxed_in": "r²SCAN+U (U = 2.5 eV on Fe)", "starting_structure": "a guess, made by putting other elements into another crystal's structure, and relaxing or resizing it with learned potentials"}, "values": {"gap_slope_with_pressure_meV_per_GPa": 17.1, "gap_slope_with_log_volume_eV": -3.58, "least_direct_gap_slope_with_log_volume_eV": -3.54, "log_moment_slope_with_log_volume": 0.03, "hydrostatic_bulk_modulus_GPa": 209}, "ground_state": {"method": "r²SCAN+U", "program": "dft", "energy_above_hull_meV_per_atom": 25, "band_gap_eV": 2.39, "band_gap_with_spin_orbit_eV": 2.39, "magnetic_order": "antiferromagnetic"}, "notes_on_the_results": {"notes": ["With 2% less and more volume (steps of 0.02 in ln V), and the shape and atoms relaxed, in the same magnetic order, the pressure changes by +4.38 and −3.97 GPa, which is a bulk modulus of 209 GPa. Each 1% of volume changes a by 0.39% and c by 0.21%.", "The r²SCAN+U gap changes by +73 meV when squeezed and by −70 meV when stretched, so dE/d ln V is −3.58 eV and dE/dP is 17.1 meV per GPa.", "The least direct gap changes by +72 meV when squeezed and by −70 meV when stretched, so its dE/d ln V is −3.54 eV and its dE/dP is 17.0 meV per GPa.", "The integral of the spin density's size, which is 0.55 μB per atom, changes by −0.06% when squeezed and by +0.06% when stretched, so d ln m/d ln V is 0.03."]}, "run_times": {"this_property": ["r²SCAN+U relaxation in a fixed cell, 7 runs (36 atoms, 90 k-points, spin-polarised): from 83 s (3 steps) to 2.3 min (4 steps) on 16 vCPUs (AMD EPYC), summing to 13 min.", "r²SCAN+U single point with band energies, 3 runs (36 atoms, 90 k-points, bands at 81 k-points, spin-polarised): 2.1 to 2.3 min each on 16 vCPUs (AMD EPYC), summing to 6.6 min.", "Together these used 5.1 vCPU-hours."]}}